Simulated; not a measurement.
{"formula": "RuSi", "space_group": "C2/m", "property": "surface energy and work function", "of": {"face": "(1 0 0)", "termination": "RuSi, with RuSi at 2.04 Å beneath it as cut"}, "method": {"name": "r²SCAN on a slab", "program": "dft", "known_error": "In our r²SCAN tests, work functions were 0.2 eV too low on average and up to 0.7 (37 faces of 16 crystals), and five elements' mean surface energies within 21% of measurement; compounds' are untested."}, "notes": ["The surface stress is rough: in our test on one face of a metal, it went from 0.8 to 1.9 N/m with the mesh and the thickness.", "The cut breaks 16.6 Ru–Ru (2.84 Å) and 16.6 Ru–Si (2.43 Å) bonds per nm², for the two new faces together.", "The slab is bare and stoichiometric. A learned potential (PET-OMat) chose its cut and starting positions, from which r²SCAN relaxed it. A reconstruction may have been missed, and no other thickness was tried."], "values": {"surface_energy_J_per_m2": 1.62, "work_function_eV": 4.91, "tensile_surface_stress_averaged_over_directions_N_per_m": 3.9, "outer_atoms_move_out_from_slab_middle_A": {"Ru": -0.07, "Si": -0.01}}, "structure": {"cell": {"a": 8.761, "b": 2.862, "c": 4.217, "beta": 106.31}, "sites": [["Ru", "4i", 0.1184, 0, 0.2984], ["Si", "4i", 0.3755, 0, 0.1868]], "relaxed_in": "r²SCAN", "starting_structure": "a calculated one from the Alexandria database", "slab": {"atoms": 16, "thickness_A": 16.8, "surface_cell": {"a": 2.86, "b": 4.22, "gamma": 90.0}}}, "ground_state": {"method": "r²SCAN", "program": "dft", "energy_above_hull_meV_per_atom": 98, "magnetic_order": "none"}, "notes_on_the_results": {"notes": ["The remaining notes are on the crystal's structure and ground state.", "The crystal lies 98 meV per atom above another structure of this formula, one from the Materials Project in space group P2_13."]}, "run_times": {"this_property": ["The learned potential PET-OMat, first guess at the structure, which DFT may not use (4 atoms): 9 s on 4 vCPUs (AMD EPYC).", "The learned potential PET-OMat, screening and relaxations of candidate slabs, 3 runs (at most 112 atoms): from 31 s (1 face) to 70 s (12 faces) on 16 vCPUs, summing to 2.2 min.", "r²SCAN relaxation in a fixed cell, 3 runs (cell with vacuum): from 16 s (16 atoms, 117 k-points, 5 steps) to 45 s (16 atoms, 104 k-points, 5 steps) on 16 vCPUs, summing to 94 s.", "r²SCAN single point, 6 runs: from 8 s (4 atoms, 3,952 k-points) to 46 s (16 atoms, 247 k-points, cell with vacuum) on 16 vCPUs, summing to 2.4 min.", "Together these used 1.7 vCPU-hours.", "These runs were for 3 cuts of its faces together."]}}